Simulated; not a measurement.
{"formula": "AgHf2S4", "space_group": "Fd-3m", "property": "electric field gradients and quadrupole couplings", "method": {"name": "r²SCAN", "program": "dft", "known_error": "In our tests on 74 crystals, 83 quadrupole couplings of various elements lay typically 10% from the measured ones, and within 25% four times in five, though small ones can be far off."}, "notes": ["The gradients are for atoms at rest. Vzz is the tensor's principal value of largest size. A coupling is the size of eQVzz/h, for the isotope's tabulated quadrupole moment Q (Stone, IAEA, INDC(NDS)-0833, 2021).", "Spin–orbit coupling is left out, which can move the gradients at and beside Hf. In our tests it moved some heavy elements' by next to nothing, and Bi's in Bi₂Se₃ by over half."], "caution": "Some of these results are doubtful; see the notes after them.", "structure": {"origin_choice": 2, "cell": {"a": 10.639}, "sites": [["Ag", "8a", 0.125, 0.125, 0.125], ["Hf", "16d", 0.5, 0.5, 0.5], ["S", "32e", 0.2592, 0.2592, 0.2592]], "relaxed_in": "r²SCAN", "starting_structure": "a guess, made by putting other elements into a structure that a learned potential had relaxed, and scaling its cell"}, "values": {"sites": {"Ag": {"Vzz_1e21_V_per_m2": 0.0}, "Hf": {"Vzz_1e21_V_per_m2": 0.67, "asymmetry": 0.0, "isotope": "177Hf", "quadrupole_coupling_size_MHz": 54.9, "highest_NQR_line_MHz": 11.8}, "S": {"Vzz_1e21_V_per_m2": 1.7, "asymmetry": 0.0, "Vzz_axis": "along ⟨111⟩ (towards a neighbouring Ag)", "isotope": "33S", "quadrupole_coupling_size_MHz": 2.85, "highest_NQR_line_MHz": 1.42}}}, "ground_state": {"method": "r²SCAN", "program": "dft", "energy_above_hull_meV_per_atom": 98, "magnetic_order": "none"}, "notes_on_the_results": {"notes": ["Among the atoms of S, Vzz lies along 4 different directions.", "By Löwdin's projections, S's p orbital along the axis of Vzz holds 1.59 electrons, and the two across it 1.58 each on average. These counts move charge from anions to cations, so they compare only between sites with like neighbours, and to about 0.03 electron. In our tests an imbalance of under 0.2 electron followed the gradient poorly.", "At Hf, a coarser mesh of k-points may change the gradient by up to a quarter, or by 0.04 × 10²¹ V/m² where it is small."]}, "run_times": {"this_property": ["r²SCAN single point with electric field gradients, 2 runs (14 atoms): 12 s (7×7×7 k-mesh) and 43 s (9×9×9 k-mesh) on 4 vCPUs (Intel Xeon).", "r²SCAN single point (14 atoms, 7×7×7 k-mesh): 36 s on 4 vCPUs (Intel Xeon).", "Together these used 6.1 vCPU-minutes."]}}